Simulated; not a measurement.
{"material": "amorphous Si₂N₂O", "defect": "Pt in place of Si", "method": "These results are calculated by density functional theory, in the hybrid HSE06 unless a key names another functional. The film is modelled by 6 periodic cells, with no surface, which were chosen from 32 for a low energy, a wide gap and few dangling bonds. First the learned potential PET-MAD-S 1.6 quenched 1 from the melt at about 60 K/ps, with springs to keep hot anions from pairing; learned NEP potentials quenched 5 from the melt at about 4 K/ps and a chosen density, with springs against gas molecules, and the learned PET-MAD-S 1.6 annealed those. r²SCAN then aged each by keeping whichever of over 100 local disturbances lowered it, and r²SCAN+rVV10 relaxed it to zero stress. Plain r²SCAN then relaxed its atoms once more. Each site is a random Si atom of a cell. The film only relaxes about the defect, and isn't melted or annealed with it, so an impurity that was there during growth may be bonded otherwise. Our plane-wave PAW DFT code relaxed each charge at fixed volume and spin, first in r²SCAN (500 eV) from distorted starts and from the neighbouring charges' structures, and then in HSE06 (450 eV) from the best of those, at the k-point (¼, ¼, ¼), with Γ too for the band edges. Spin–orbit coupling and zero-point motion are left out. Charged cells have Kumagai and Oba's correction, and vertical levels that of Gake et al., both in our own code, with the film's dielectric constants from perturbation theory in r²SCAN, at Γ in one to three of its cells.", "known_error": "In our tests, mostly on vacancies, H and main-group guests in oxides and nitrides, a site's thermodynamic level in HSE06 moved by 0.05 eV in VASP at the same structures (root mean square), by 0.2 in a cell four times as large, and by 0.2 with 60% more starts, which moved a mean of six sites by 0.1. Most hardly moved, and a few by 1 eV or more. Those starts moved HSE06's vertical levels by 0.4 eV, and formation energies in both HSE06 and r²SCAN by 0.2, apart from two sites in Si₃N₄. Where we compared them, HSE06's gaps of such cells lay from about 1.5 eV under measured ones (SiO₂ and AlN) to about 1 over (Nb₂O₅), so whether a level near an edge is in a real film's gap isn't settled.", "check_against_measurements": "We found no measured level of an identified defect in an amorphous nitride. In HSE06, eleven vertical levels in amorphous oxides were 0.9 eV from measured absorption, photoemission and detrapping energies (root mean square), which misses our bar of 0.6, though an absorption also has the attraction that these leave out. The error in a change was 1.2 eV, against 2.1 for predicting none. HSE06's thermodynamic levels in two silicate glasses failed against redox potentials in melts: under 80% of pairs were in order, and changes were worse than predicting none. A melt compensates each charge and these cells don't, and the errors follow the defect's charge, by about 1 eV for each unit.", "definitions": "A level is the Fermi level at which two relaxed charges are equal in energy, whatever barrier lies between them. A vertical level keeps the atoms of its first charge, and has no attraction between electron and hole. Each method's edges are its own highest filled and lowest empty levels of the same cell with nothing added. They can be tail states, and they and the film's own traps can lie on the miscoordinated atoms that a fast quench leaves. U is the level at which a charge gains an electron less that at which it loses one. It is given only at sites where every carrier is on or beside the defect, and the spin on the Pt changes in both steps with no bond between anions made or broken, so its mean needn't be the difference of the mean levels. A carrier counts as spread if under about half of it lies in a sphere of 15 atoms' volume. So small a cell can't hold a shallow, hydrogen-like state. A state with no unpaired electron is spin-restricted. Each method has its own state of each charge, which is the lowest that it found, except that one with a spread carrier has to be 0.7 eV lower to count, and one with a carrier trapped elsewhere 0.5 eV. Charges that weren't tried can be lower, as the film itself can trap further carriers. A bond is any contact within 0.45 Å of the covalent radii's sum that no third atom bridges at over 80°. Formation energies have the Fermi level at the method's own valence edge, and exchange atoms with fcc Pt and Si. They leave out what the glass itself gained, where undoing the defect shows a gain. If the Pt held all the change, its formal valence would be the charge plus 4. An atom's spin or share is that in its Voronoi cell.", "charges_tried": ["+1", "0", "−1", "−2"], "charges_left_out_as_too_large_for_the_cell": ["−3", "−4"], "site": "3 of 6", "place_angstrom": [1.44, 6.79, 2.74], "bonds_of_the_Si_that_was_there_in_r2scan": "O at 1.62, N at 1.70, N at 1.70, N at 1.71 Å", "the_host_cells_atoms_by_number_of_bonds_in_r2scan": {"N": {"2": 1, "3": 42, "4": 1}, "O": {"2": 22}, "Si": {"4": 44}}, "structure_before_relaxing_made_from_the_r2scan_host": {"lattice_angstrom": [[10.882, 0.043, 0.028], [0.043, 10.531, -0.112], [0.028, -0.112, 10.928]], "positions_angstrom": {"N1": [3.54, 1.75, 7.59], "N2": [4.37, 1.35, 4.31], "N3": [6.91, 5.54, 5.62], "N4": [8.77, 7.48, 9.7], "N5": [7.25, 0.51, 3.97], "N6": [9.35, 7.92, 1.51], "N7": [2.83, 6.59, 3.69], "N8": [6.58, 8.0, 3.61], "N9": [4.87, 3.47, 5.88], "N10": [1.33, 0.74, 10.61], "N11": [2.66, 8.43, 6.0], "N12": [3.5, 10.51, 1.54], "N13": [9.22, 5.3, 0.28], "N14": [0.47, 10.29, 5.78], "N15": [8.69, 10.05, 10.65], "N16": [6.85, 6.48, 1.31], "N17": [10.92, 7.11, 3.71], "N18": [3.89, 5.09, 1.37], "N19": [2.04, 6.16, 10.32], "N20": [1.95, 9.88, 8.11], "N21": [6.34, 1.31, 6.62], "N22": [5.47, 5.63, 9.98], "N23": [1.88, 7.98, 1.6], "N24": [10.77, 5.55, 8.6], "N25": [2.93, 4.0, 3.85], "N26": [4.69, 7.68, 1.34], "N27": [8.09, 1.67, 8.77], "N28": [4.8, 7.43, 5.56], "N29": [6.72, 2.89, 4.08], "N30": [7.58, 9.65, 8.17], "N31": [2.05, 2.85, 5.73], "N32": [10.25, -0.04, 8.55], "N33": [5.35, 5.42, 3.75], "N34": [8.02, 5.11, 8.52], "N35": [9.54, 5.86, 6.01], "N36": [0.86, 2.49, 1.92], "N37": [0.3, 8.65, 10.29], "N38": [3.69, 9.12, 3.49], "N39": [1.55, 3.73, 10.6], "N40": [7.3, 3.44, 10.73], "N41": [10.88, 4.27, 4.09], "N42": [4.73, 9.72, 7.41], "N43": [5.84, 3.13, 8.7], "N44": [8.96, 3.05, 2.29], "O45": [6.29, 0.71, 10.39], "O46": [0.34, 7.77, 7.07], "O47": [1.95, 0.72, 3.89], "O48": [6.03, 8.27, 9.91], "O49": [2.86, 8.91, 10.51], "O50": [10.34, 1.63, 4.09], "O51": [3.95, 7.26, 8.25], "O52": [1.28, 5.48, 6.0], "O53": [9.19, 1.22, 6.46], "O54": [0.64, 2.01, 7.7], "O55": [7.22, 1.41, 1.57], "O56": [8.78, 5.78, 3.1], "O57": [8.95, 8.87, 4.18], "O58": [8.04, 3.49, 6.53], "O59": [10.03, 2.57, 10.71], "O60": [1.28, 5.42, 1.89], "O61": [6.84, 9.31, 5.75], "O62": [6.55, 7.17, 7.9], "O63": [6.74, 9.43, 1.44], "O64": [3.84, 0.51, 9.84], "O65": [0.08, 9.72, 2.98], "O66": [2.2, 4.15, 8.12], "Si67": [9.97, 5.73, 4.25], "Si68": [1.35, 4.88, 9.32], "Si69": [1.69, 7.78, 10.83], "Si70": [4.1, 8.18, 6.9], "Si71": [7.39, 8.16, 8.93], "Si72": [6.05, 1.45, 4.75], "Si73": [6.26, 7.97, 1.94], "Si74": [8.14, 5.13, 6.73], "Si75": [8.88, 3.58, 0.58], "Si76": [2.27, 5.05, 0.65], "Si77": [10.57, 2.9, 3.01], "Si78": [2.83, 0.15, 0.1], "Si79": [5.19, 6.1, 0.76], "Si80": [2.08, 2.7, 7.38], "Si81": [3.43, 8.73, 1.81], "Si82": [6.05, 4.27, 4.82], "Si83": [6.04, 6.73, 4.68], "Si84": [7.97, 2.02, 7.12], "Si85": [0.76, 10.09, 9.39], "Si86": [3.78, 5.25, 3.12], "Si87": [1.28, 9.05, 6.69], "Si88": [0.08, 6.16, 6.92], "Si89": [3.43, 7.88, 4.6], "Si90": [3.47, 0.17, 8.29], "Si91": [5.33, 7.04, 9.05], "Si92": [7.73, 2.02, 2.98], "Si93": [10.62, 0.82, 7.11], "Si94": [6.78, 2.12, 9.77], "Si95": [1.5, 4.24, 4.89], "Si96": [6.36, 10.09, 7.05], "Si97": [6.67, 4.49, 9.46], "Si98": [7.17, 0.12, 0.64], "Si99": [3.39, 0.25, 3.37], "Si100": [0.43, 0.3, 4.22], "Si101": [3.54, 2.79, 4.89], "Si102": [10.03, 8.44, 3.06], "Si103": [8.55, 6.32, 1.54], "Si104": [0.7, 2.42, 0.31], "Si105": [5.05, 2.54, 7.3], "Si106": [9.27, 5.8, 9.52], "Si107": [8.68, 0.1, 9.11], "Si108": [9.56, 8.53, 10.86], "Si109": [7.42, 9.37, 4.25], "Pt110": [1.44, 6.79, 2.74]}}, "gap_in_hse06_ev": 4.23, "gap_in_r2scan_ev": 3.28, "levels": [{"charges": "+1/0", "above_valence_edge_in_hse06_ev": 0.41, "below_conduction_edge_in_hse06_ev": 3.83, "above_valence_edge_in_r2scan_ev": -0.18, "notes_on_hse06": ["Here a carrier lies mainly on the film's atoms beyond the defect's first neighbours at charge +1, in a trap that the film has anyway or that the defect made."]}, {"charges": "0/−1", "above_valence_edge_in_hse06_ev": 1.24, "below_conduction_edge_in_hse06_ev": 2.99, "above_valence_edge_in_r2scan_ev": 0.66}, {"charges": "−1/−2", "above_valence_edge_in_hse06_ev": 2.14, "below_conduction_edge_in_hse06_ev": 2.1, "above_valence_edge_in_r2scan_ev": 1.65}], "vertical_levels": [{"from_charge": "0", "to_charge": "−1", "above_valence_edge_in_hse06_ev": 2.26, "below_conduction_edge_in_hse06_ev": 1.97}, {"from_charge": "−1", "to_charge": "0", "above_valence_edge_in_hse06_ev": 0.34, "below_conduction_edge_in_hse06_ev": 3.89}, {"from_charge": "−1", "to_charge": "−2", "above_valence_edge_in_hse06_ev": 3.5, "below_conduction_edge_in_hse06_ev": 0.73}, {"from_charge": "−2", "to_charge": "−1", "above_valence_edge_in_hse06_ev": 0.78, "below_conduction_edge_in_hse06_ev": 3.46}], "u_by_charge_in_hse06_ev": {"−1": 0.89}, "states_in_hse06": [{"charge": "+1", "unpaired_electrons": 1, "carriers": "some trapped elsewhere in the film", "lowest_of_the_charges_tried_at_fermi_levels": "below 0.41 eV", "formation_energy_in_r2scan_ev": 9.55, "correction_included_in_hse06_ev": 0.49, "bonds_of_the_added_Pt": "N at 1.93, N at 1.94, N at 1.95, O at 1.96, O at 2.35 Å", "atoms_with_most_spin": [{"atom": "N36", "spin": 0.84, "from_the_added_atom_angstrom": 4.7, "bonds": "Si at 1.72, Si at 1.72 Å"}], "other_minima": [{"uncorrected_energy_over_this_in_hse06_ev": 0.25, "unpaired_electrons": 3}], "unpaired_electrons_tried_in_either_method": [1, 3, 5], "starts": {"HSE06": 6, "r²SCAN": 19}, "largest_force_ev_per_angstrom": 0.023, "relaxed_positions_of_atoms_that_moved_over_0.15_angstrom": {"N2": [4.3, 1.48, 4.27], "N5": [7.06, 0.59, 3.93], "N7": [3.03, 6.81, 3.58], "N17": [10.48, 7.04, 3.98], "N23": [2.19, 7.98, 1.46], "N26": [4.85, 7.74, 1.31], "N35": [9.48, 5.73, 6.1], "N38": [3.86, 9.26, 3.49], "N41": [10.77, 4.15, 4.13], "O49": [2.86, 9.0, 10.37], "O50": [10.34, 1.38, 3.88], "O56": [8.67, 5.56, 3.07], "O57": [8.9, 9.31, 4.02], "O65": [0.32, 9.32, 3.16], "Si67": [9.76, 5.55, 4.32], "Si72": [5.96, 1.57, 4.77], "Si76": [2.28, 5.19, 0.7], "Si81": [3.64, 8.78, 1.84], "Si89": [3.54, 8.04, 4.59], "Si100": [0.49, 0.14, 4.24], "Si102": [9.85, 8.39, 3.14], "Si109": [7.32, 9.48, 4.21], "Pt110": [1.23, 7.16, 2.91]}}, {"charge": "0", "unpaired_electrons": 0, "carriers": "on or beside the defect", "lowest_of_the_charges_tried_at_fermi_levels": "above 0.41 eV and below 1.24 eV", "formation_energy_in_r2scan_ev": 9.37, "bonds_of_the_added_Pt": "N at 1.92, N at 1.94, O at 1.95, N at 1.95, O at 2.38 Å", "other_minima": [{"uncorrected_energy_over_this_in_hse06_ev": 0.29, "unpaired_electrons": 2}, {"uncorrected_energy_over_this_in_hse06_ev": 0.92, "unpaired_electrons": 4, "carriers": "some trapped elsewhere in the film"}], "unpaired_electrons_tried_in_either_method": [0, 2, 4], "starts": {"HSE06": 4, "r²SCAN": 21}, "largest_force_ev_per_angstrom": 0.041, "relaxed_positions_of_atoms_that_moved_over_0.15_angstrom": {"N2": [4.3, 1.5, 4.26], "N5": [7.07, 0.58, 3.94], "N7": [3.06, 6.82, 3.56], "N17": [10.49, 7.04, 3.98], "N23": [2.19, 8.0, 1.47], "N25": [2.89, 4.15, 3.89], "N26": [4.85, 7.74, 1.29], "N35": [9.48, 5.74, 6.09], "N38": [3.89, 9.27, 3.49], "N41": [10.76, 4.14, 4.14], "O49": [2.87, 9.0, 10.38], "O50": [10.31, 1.41, 3.96], "O56": [8.67, 5.57, 3.07], "O57": [8.9, 9.28, 4.03], "O65": [0.3, 9.35, 3.15], "Si67": [9.77, 5.54, 4.31], "Si72": [5.96, 1.57, 4.76], "Si81": [3.64, 8.79, 1.83], "Si89": [3.56, 8.05, 4.58], "Si102": [9.86, 8.39, 3.14], "Si109": [7.32, 9.48, 4.21], "Pt110": [1.24, 7.17, 2.93]}}, {"charge": "−1", "unpaired_electrons": 1, "carriers": "on or beside the defect", "lowest_of_the_charges_tried_at_fermi_levels": "above 1.24 eV and below 2.14 eV", "formation_energy_in_r2scan_ev": 10.03, "correction_included_in_hse06_ev": 0.09, "bonds_of_the_added_Pt": "N at 1.94, N at 1.95, N at 1.95, O at 2.12 Å", "atoms_with_most_spin": [{"atom": "Pt110", "spin": 0.53}, {"atom": "O60", "spin": 0.24, "from_the_added_atom_angstrom": 2.1, "bonds": "Si at 1.59, Pt at 2.12 Å"}], "other_minima": [{"uncorrected_energy_over_this_in_hse06_ev": 0.08, "unpaired_electrons": 1}, {"uncorrected_energy_over_this_in_hse06_ev": 0.72, "unpaired_electrons": 3}], "unpaired_electrons_tried_in_either_method": [1, 3], "starts": {"HSE06": 3, "r²SCAN": 17}, "largest_force_ev_per_angstrom": 0.011, "relaxed_positions_of_atoms_that_moved_over_0.15_angstrom": {"N2": [4.31, 1.51, 4.25], "N5": [7.07, 0.58, 3.92], "N7": [3.22, 6.84, 3.49], "N17": [10.48, 7.18, 4.03], "N23": [2.08, 8.02, 1.57], "N25": [2.91, 4.17, 3.9], "N26": [4.81, 7.74, 1.27], "N38": [3.9, 9.29, 3.52], "O56": [8.69, 5.63, 3.07], "O57": [8.86, 9.24, 4.03], "Si67": [9.81, 5.65, 4.3], "Si81": [3.58, 8.75, 1.89], "Si89": [3.57, 8.03, 4.58], "Si109": [7.31, 9.46, 4.2], "Pt110": [1.32, 7.11, 3.12]}}, {"charge": "−2", "unpaired_electrons": 0, "carriers": "on or beside the defect", "lowest_of_the_charges_tried_at_fermi_levels": "above 2.14 eV", "formation_energy_in_r2scan_ev": 11.69, "correction_included_in_hse06_ev": 0.68, "bonds_of_the_added_Pt": "N at 1.94, N at 1.97, N at 1.98 Å", "other_minima": [{"uncorrected_energy_over_this_in_hse06_ev": 0.56, "unpaired_electrons": 2}], "unpaired_electrons_tried_in_either_method": [0, 2], "starts": {"HSE06": 3, "r²SCAN": 15}, "largest_force_ev_per_angstrom": 0.01, "relaxed_positions_of_atoms_that_moved_over_0.15_angstrom": {"N2": [4.28, 1.54, 4.24], "N5": [7.02, 0.59, 3.91], "N7": [3.29, 6.98, 3.32], "N17": [10.44, 7.28, 4.1], "N18": [4.14, 4.97, 1.22], "N25": [2.94, 4.24, 4.03], "N26": [4.81, 7.7, 1.22], "N38": [3.96, 9.33, 3.59], "O57": [8.8, 9.26, 3.97], "O60": [1.93, 5.21, 2.08], "O65": [-0.01, 9.82, 2.9], "Si72": [5.93, 1.59, 4.74], "Si76": [2.45, 4.99, 0.62], "Si81": [3.56, 8.57, 2.04], "Si86": [3.58, 5.33, 2.89], "Si89": [3.54, 8.05, 4.6], "Si101": [3.51, 2.94, 4.92], "Si109": [7.26, 9.47, 4.17], "Pt110": [1.34, 7.3, 3.31]}}]}